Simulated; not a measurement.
{"step": "CHC* → CH* + C*", "covered_by": "CN*, 4 in the cell, or 3.9 a nm²", "face": "Ru(0001)", "about": "Part of a network of reactions for the thermal atomic layer deposition of Ru on itself. The slab was cut from the crystal at rev-vdW-DF2's lattice (a = 2.711, c = 4.276 Å), and is 6.4 Å thick, with its lowest 50% of atoms held. In rev-vdW-DF2's tests of this slab with Cl, CO and an adatom, a finer k-mesh than the energies' moved an energy of adsorption by up to 0.01 eV (0.5%), a wider cell (where the site was the same) by 0.01 eV (0.6%), and more held layers by 0.07 eV (3.3%), where the percentages are of those energies' mean size.", "method": "Plane-wave PAW DFT in our DFT code. rev-vdW-DF2 made the structures and vibrations, from starts that learned potentials proposed, and r²SCAN+rVV10, optB88-vdW and RPBE are single points on those structures. optB88-vdW is close kin to rev-vdW-DF2, so their agreement shows little. RPBE has no dispersion, so it binds large fragments too weakly, to the slab and to each other. A star marks what is adsorbed. Energies are electronic, with no zero-point energy unless they say so. PET-MAD ran with D3 dispersion. The slab is Ru64, with its lowest 32 atoms held, in a cell of 1.02 nm² by 22.5 Å, with a dipole correction. Its k-mesh is 2×2 shifted for structures and 3×3 shifted for energies, which are extrapolated from a Gaussian smearing of 0.2 eV. Each energy had a search for lower electronic states. rev-vdW-DF2's also tested for a magnet, and the other methods have spin only where it found one. In a bond or a structure the slab's atoms are marked (s) and the layer's (l), and z is from the slab's highest atom under the layer alone. Atoms count as bonded within 1.22 times the sum of their covalent radii plus 0.1 Å, and hollows of different stacking aren't told apart. Wavenumbers are with the slab held still, so by the reduced mass the stretch of a bond to one of its atoms is too low, by up to about half where that atom is much the lighter. The layer is held still too, so the stretch of a heavy atom's bond to one of its light atoms can be several times too low. The layer's copies are spectators, and whatever the equation names is added to them. Every structure has that same count, which stay whole on the slab but are arranged anew, and its energy is taken against the layer alone, as its own search arranged it, which needn't be the lowest way. What is added can squeeze the spectators into the rest of a small cell, which can cost more than on a wide face at this coverage. Only a metal atom that is added, bare or in a complex, may bond to spectators, and not if one of its ligands is their like. Any other bond to one counts as another species, and so as another step. Whether such a layer would form, or last at a process's temperature, isn't tested here. Each reactant and product is at its lowest found, in a cell of its own with the whole layer.", "the_layer_alone_in_rev-vdW-DF2": {"copies_by_their_bonds": {"C to 3 Ru; N to 2 Ru": 4}}, "search": "The learned potential PET-MAD began 18 scans and 40 guesses with the bonds half made, tried tops in 112 further arrangements of the spectators, and refined the lowest. DFT tried 3 of its lowest paths, and a lower one may exist. Moves between sites, of the spectators too, are taken to be faster than the step.", "known_errors": ["Against 15 barriers of small molecules on Ru, Rh, Ir and NiAl, derived from measurements (three are those of functionals that match molecular beams, one of them RPBE), the mean absolute error was 0.41 eV (46% of the mean size) in rev-vdW-DF2, 0.50 (55%) in r²SCAN+rVV10, 0.35 (39%) in optB88-vdW and 0.16 (18%) in RPBE. On average rev-vdW-DF2 put the 7 from the gas 0.56 eV (77%) too low, the 5 splittings on the surface 0.29 eV (31%) too low and the 3 recombinations 0.28 eV (22%) too high. In rev-vdW-DF2, 29 differences between them of over 0.2 eV (0.87 on average) were 58% off, and 86% had the right sign. So rev-vdW-DF2 missed our pass mark (0.2 eV and 25%, with differences under 50% off and 85% right in sign). RPBE met it. Trends between faces are barely tested. No measured case had a halogen, a precursor or a large ligand, or was on Mo or a silicide.", "That check is of clean faces. Among spectators only two values were checked, water's binding among O on Ru and CO's barrier to burning among O on Rh (with 0.44 of a layer, against the measured 0.5), and the mean absolute error was 0.18 eV (20% of the mean size) in rev-vdW-DF2, 0.33 (37%) in r²SCAN+rVV10, 0.18 (21%) in optB88-vdW and 0.27 (30%) in RPBE. These are too few for a pass.", "A lower arrangement may exist. A fragment that is no step's reactant has seldom had such a start.", "Of 161 random states and tops on covered faces, a search twice as long from another seed found one lower by over 0.1 eV for 29 (18%), by 1.12 eV at most, and only a higher one for 25. It found one for 1 of the 2 that had none.", "In 14 random cases with no spin in the narrower cells, VASP's r²SCAN+rVV10 gave the saddles' heights over their two ends within 0.008 eV of this program's on average (1.0% of their mean size), and 0.04 eV at worst."], "outcome": "The top is a saddle that was converged on DFT's forces, with a negative curvature along its mode. DFT relaxations from its two sides gave the structures before and after it. Those could stop at 0.05 eV/Å, so either may be a shelf and no true minimum.", "top_above_the_reactants_eV": {"covered": {"rev-vdW-DF2": 1.06, "r²SCAN+rVV10": 1.08, "optB88-vdW": 1.03, "RPBE": 1.06, "range": "0.05 eV, 5% of their mean size (0.05 eV without RPBE)"}, "clean": {"rev-vdW-DF2": 1.04, "r²SCAN+rVV10": 1.07, "optB88-vdW": 1.03, "RPBE": 1.05}}, "top_above_the_products_eV": {"covered": {"rev-vdW-DF2": 1.17, "r²SCAN+rVV10": 1.28, "optB88-vdW": 1.12, "RPBE": 1.06, "range": "0.22 eV, 19% of their mean size (0.16 eV without RPBE)"}, "clean": {"rev-vdW-DF2": 1.35, "r²SCAN+rVV10": 1.48, "optB88-vdW": 1.36, "RPBE": 1.31}}, "reaction_energy_eV": {"covered": {"rev-vdW-DF2": -0.11, "r²SCAN+rVV10": -0.2, "optB88-vdW": -0.09, "RPBE": 0.0, "range": "0.20 eV, of values near zero (0.11 eV without RPBE)", "signs": "too near zero to tell"}, "clean": {"rev-vdW-DF2": -0.3, "r²SCAN+rVV10": -0.41, "optB88-vdW": -0.32, "RPBE": -0.26}}, "rise_of_the_top_from_the_clean_face_eV": {"rev-vdW-DF2": 0.58, "r²SCAN+rVV10": 0.63, "optB88-vdW": 0.52, "RPBE": 0.64, "range": "0.12 eV, 20% of their mean size (0.11 eV without RPBE)", "signs": "agree"}, "rates": {"about": "By transition-state theory, at kT/h over the highest in free energy of the top and the two sides, with no tunnelling, diffusion or count of equivalent paths. Where two fragments meet, a constant is per site, and is to be multiplied by both coverages. The adsorbate's atoms vibrate harmonically on a rigid slab, with imaginary modes and those under 50 cm⁻¹ raised to that, which understates the entropy of what is loosely bound. They leave out the layer's own vibrations and the entropy of its arrangements.", "°C": [200, 300, 400], "forward": {"rev-vdW-DF2_zero_point_change_to_the_top_eV": -0.05, "rev-vdW-DF2_prefactor_over_the_top_at_300_°C_per_s": "5.0e+12", "log10_rate_constant_per_s": {"rev-vdW-DF2": [1.9, 3.8, 5.2], "r²SCAN+rVV10": [1.8, 3.7, 5.1], "optB88-vdW": [2.2, 4.1, 5.4], "RPBE": [1.9, 3.8, 5.1], "range": [0.4, 0.4, 0.3], "range_without_RPBE": [0.4, 0.4, 0.3]}}, "backward": {"rev-vdW-DF2_zero_point_change_to_the_top_eV": -0.03, "rev-vdW-DF2_prefactor_over_the_top_at_300_°C_per_s": "9.1e+12", "log10_rate_constant_per_s": {"rev-vdW-DF2": [0.8, 3.0, 4.5], "r²SCAN+rVV10": [-0.4, 2.0, 3.6], "optB88-vdW": [1.2, 3.3, 4.8], "RPBE": [1.9, 3.9, 5.3], "range": [2.3, 1.9, 1.7], "range_without_RPBE": [1.6, 1.3, 1.2]}}}, "in_rev-vdW-DF2": {"apart": {"CHC*": "C to 3 Ru (×2)", "CH*": "C to 3 Ru", "C*": "C to 3 Ru"}, "along_the_path": {"before": {"eV_against_the_top_on_the_structures_mesh": -0.97, "parting_C1–C2_Å": 1.37, "bonded": "C to 3 Ru; C to 2 Ru"}, "top": {"eV_against_the_top_on_the_structures_mesh": 0.0, "parting_C1–C2_Å": 2.38, "bonded": "C to 3 Ru; C to 2 Ru"}, "after": {"eV_against_the_top_on_the_structures_mesh": -0.78, "parting_C1–C2_Å": 2.99, "bonded": "C to 3 Ru (×2)"}}, "at_the_top": {"bonds_to_the_slab_Å": {"C1–Ru(s)": [1.87, 1.89, 2.06], "C2–Ru(s)": [1.88, 2.02]}, "own_bonds_Å": {"C2–H3": 1.1}, "bader_charge_e": -0.82, "bader_charges_e": {"C1": -0.54, "C2": -0.4, "H3": 0.12}, "work_function_eV": {"the_layer_alone": 6.03, "with_it": 5.94}, "wavenumbers_cm-1": "153i 373 453 553 583 653 707 810 3035", "to_the_nearest_spectators_Å": ["C1–C(l) 2.94", "C2–C(l) 3.49", "C1–C(l) 3.83"], "structure_Å": "C1 0.00 0.00 1.11; C2 -2.27 0.63 1.47; H3 -2.18 0.70 2.56; Ru(s) -1.66 -0.85 0.24; Ru(s) 1.18 -0.94 0.01; Ru(s) -0.31 1.55 0.07; Ru(s) -3.03 1.48 -0.03; C(l) -1.69 -2.38 1.48; C(l) -5.73 0.14 1.44; C(l) 2.10 3.18 1.49"}}, "run_times": ["a search for a fragment's layers with the learned potential PET-MAD (92 atoms): 2,597 s on 16 vCPUs (AMD EPYC).", "anneals by molecular dynamics, and relaxations with a learned potential, and not DFT (72 atoms): 76 s on one shared H100.", "relaxations with a learned potential, and not DFT (72 atoms): 1 s on one shared H100.", "rev-vdW-DF2 relaxation of a slab in our DFT code, 5 runs (72 atoms): 41 to 58 s each on 16 vCPUs (AMD EPYC, Intel Xeon).", "rev-vdW-DF2 single point on a slab in our DFT code, with a search for lower electronic states, 3 runs (72 to 75 atoms): 35 to 533 s each on 16 vCPUs (AMD EPYC, Intel Xeon).", "a search for a fragment's poses with the learned potential PET-MAD (67 atoms): 72 s on 16 vCPUs (AMD EPYC).", "a search for a step's saddles with the learned potential PET-MAD, 2 runs (67 to 75 atoms): 222 to 1,409 s each on 16 vCPUs (AMD EPYC, Intel Xeon).", "a search for a fragment's poses among spectators with the learned potential PET-MAD (75 atoms): 253 s on 16 vCPUs (Intel Xeon).", "rev-vdW-DF2 search for a saddle and its ends in our DFT code, with the learned potential PET-MAD choosing the steps (75 atoms): 811 s on 16 vCPUs (Intel Xeon).", "r²SCAN+rVV10 single point on a slab in our DFT code, with a search for lower electronic states, 2 runs (72 to 75 atoms): 113 to 571 s each on 16 vCPUs (AMD EPYC, Intel Xeon).", "optB88-vdW single point on a slab in our DFT code, with a search for lower electronic states, 2 runs (72 to 75 atoms): 53 to 60 s each on 16 vCPUs (AMD EPYC).", "RPBE single point on a slab in our DFT code, with a search for lower electronic states, 2 runs (72 to 75 atoms): 32 to 40 s each on 16 vCPUs (AMD EPYC).", "rev-vdW-DF2 force constants of an adsorbate by finite differences in our DFT code (75 atoms): 203 s on 16 vCPUs (AMD EPYC)."]}